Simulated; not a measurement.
{"formula": "(H3O)2UF6", "space_group": "C2/m", "property": "orbital make-up of the electronic states", "method": {"name": "r²SCAN+rVV10, with Löwdin's projections of the states", "program": "our DFT code", "known_error": "In our tests on 61 crystals, our DFT code and VASP agreed within 0.05 eV on a centre and 1 point on a share nine times in ten, but another choice of orbitals often changes a share by 10 to 60% of itself, and typically moves a centre by 0.1 eV, or by 0.3 for an early metal's d and 0.7 for a metal's p."}, "notes": ["Our DFT code projects the states on free atoms' orbitals, made orthogonal by Löwdin's method, and our own script averages over energy, so counts and shares are approximate.", "A shell's centre is the mean energy of the middle 80% of its filled states, over all its element's atoms, and its marks are the means around their 10% and 90% points. Its count includes its share of the bonds, so a formally empty shell has one too.", "Energies are from the valence-band top, and states are counted down to −12 eV. A shell may have gaps between its marks, so its centre is a mean and needn't be a level. Weight in a distant band can pull a mark far out, and the centre too.", "In reality the 5f states of U are much changed by spin–orbit coupling and by correlation, which are left out, so their figures are only a rough guide.", "The shares of the highest filled and the lowest empty state are means over any states that are degenerate with them. Those within 0.3 eV can differ, since a flatter band nearby can outweigh that state.", "The rest of the states lies in shells that aren't named, such as most elements' outer s, or in no orbital, as between the atoms. Most metals' empty p shells aren't projected on, so their neighbours' counts and shares take in part of that weight.", "The d shell of U is wide enough to take in part of the neighbours' states, so its weight in the filled states can be too high.", "The remaining notes are on the crystal's structure and ground state.", "A partly filled 5f shell has several states in r²SCAN, and a calculation can end in one that is up to 0.1 eV per atom above the lowest, with another gap and another ranking of the magnetic orders. An order of the 5f electrons can distort a crystal far more here than it really does: in our tests it strained a cubic one by 3.5%.", "The ground state's moments on uranium are the spins alone, without the orbital moments that spin–orbit coupling brings. The real moments on uranium, and their order, may be quite different, or they may vanish.", "r²SCAN puts the filled 5f levels of uranium too high and the empty ones too low, so the real gap may be much wider than r²SCAN's, as it was by 1.5 to 2 eV in our tests of three dioxides.", "With spin–orbit coupling a gap in r²SCAN+rVV10 is usually too narrow, so it needn't be nearer the real one than the gap without.", "r²SCAN+rVV10 can choose the wrong magnetic order, or give one to a crystal that really has none."], "caution": "Some of these results are doubtful; see the notes after them.", "structure": {"cell": {"a": 11.178, "b": 6.639, "c": 4.736, "beta": 106.59}, "sites": [["U", "2a", 0, 0, 0], ["O", "4i", 0.3681, 0, 0.3134], ["H", "4i", 0.2894, 0, 0.1402], ["H", "8j", 0.1253, 0.3779, 0.5549], ["F", "4i", 0.1783, 0, 0.8907], ["F", "8j", 0.094, 0.2234, 0.3231]], "relaxed_in": "r²SCAN+rVV10", "starting_structure": "a calculated one, made by putting other elements into a structure from the Materials Project or the Crystallography Open Database and relaxing it with the learned potential PET-OMat"}, "values": {"filled_shells": {"U 6d": {"electrons_per_atom": 1.1, "centre_eV": -6.27, "lower_mark_eV": -7.3, "upper_mark_eV": -5.6}, "U 5f": {"electrons_per_atom": 2.7, "centre_eV": -1.39, "lower_mark_eV": -5.6, "upper_mark_eV": 0.0}, "O 2p": {"electrons_per_atom": 5.0, "centre_eV": -8.25, "lower_mark_eV": -11.0, "upper_mark_eV": -4.9}, "H 1s": {"electrons_per_atom": 0.4, "centre_eV": -10.73, "lower_mark_eV": -11.1, "upper_mark_eV": -8.9}, "F 2p": {"electrons_per_atom": 5.5, "centre_eV": -5.51, "lower_mark_eV": -6.8, "upper_mark_eV": -4.8}}, "shares_within_0.3_eV_of_the_valence_band_top_percent": {"U 5f": 95, "F 2p": 4, "the rest": 1}, "shares_within_0.3_eV_of_the_conduction_band_bottom_percent": {"U 5f": 91, "F 2p": 7, "the rest": 2}, "shares_of_the_highest_filled_state_percent": {"U 5f": 94, "F 2p": 6, "the rest": 1}, "shares_of_the_lowest_empty_state_percent": {"U 5f": 92, "F 2p": 6, "the rest": 2}, "other_spins_edge_below_the_valence_band_top_eV": 4.44, "other_spins_edge_above_the_conduction_band_bottom_eV": 0.6, "top_and_bottom_have_opposite_spins": false}, "ground_state": {"method": "r²SCAN+rVV10", "program": "our DFT code", "energy_above_hull_meV_per_atom": 60, "magnetic_order": "ferromagnetic", "kind_of_order_is_decided_in_this_method": false}, "notes_on_the_results": {"notes": ["What a shell has below the lowest energy that is counted, as in the 2s bands of N, O and F, is left out, so its count can be short. That limit may run through a band here, so the marks and centres of O 2p and H 1s may depend on it.", "The remaining notes are on the crystal's structure and ground state.", "The crystal's relaxation began in space group P-3m1 with 15 atoms in the primitive cell, and didn't keep that symmetry.", "The magnetic order is undecided, since the lowest states are too close to rank with confidence."]}, "run_times": {"this_property": ["Our DFT code, r²SCAN+rVV10 single point with density of states (15 atoms, 150 k-points, 1,200-point k-mesh for the density of states, spin-polarised): 1.7 min on 16 vCPUs (Intel Xeon)."]}}